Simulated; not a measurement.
{"formula": "Zr3Ru4Zn", "space_group": "P4/mmm", "property": "relaxed structure and formation energy", "method": {"name": "r²SCAN", "program": "dft", "known_error": "On alloys and other crystals with few anions or none in our tests, it missed measured formation enthalpies by 0.05 eV per atom and volumes by 1.5% on average. Its competing phases and elements may have used any of our builds. Put on one zero, their energies agreed within 0.13 meV per atom in nine of ten, but about one magnetic run in fifty ended in another state."}, "notes": ["A learned potential took the relaxation's first steps, and DFT finished it. No distortion of lower symmetry was looked for, except any that an order of spins or orbitals brings, so the crystal may be unstable against one.", "The hull is built from a list of measured and predicted phases of these elements, in the same method. Most of those were relaxed by a learned potential and then loosely by DFT, which in a few left the potential's cell as it was.", "In our tests the cohesive energies of 22 transition metals missed by 0.4 eV per atom on average, and a compound carries its elements' errors in proportion.", "The states at the Fermi level are averaged over about 0.1 eV.", "A label such as Zr1 counts that element's sites, in the structure's order.", "The formation energy is relative to ω-Zr (lower in r²SCAN than its usual form), hcp Ru and hcp Zn."], "structure": {"cell": {"a": 3.237, "c": 12.462}, "sites": [["Zr", "1a", 0, 0, 0], ["Zr", "2g", 0, 0, 0.2661], ["Ru", "2h", 0.5, 0.5, 0.1292], ["Ru", "2h", 0.5, 0.5, 0.388], ["Zn", "1b", 0, 0, 0.5]], "relaxed_in": "r²SCAN", "before_relaxation": {"source": "a calculated one from the Alexandria database", "space_group": "P4/mmm", "cell": {"a": 3.258, "c": 12.579}, "sites": [["Zr", "1a", 0, 0, 0], ["Zr", "2g", 0, 0, 0.265], ["Ru", "2h", 0.5, 0.5, 0.1293], ["Ru", "2h", 0.5, 0.5, 0.3879], ["Zn", "1b", 0, 0, 0.5]]}}, "values": {"formation_energy_eV_per_atom": -0.557, "energy_above_hull_meV_per_atom": 22, "cohesive_energy_eV_per_atom": 6.02, "band_gap_eV": 0.0, "states_at_fermi_level_per_eV_per_atom": 0.39, "unenhanced_sommerfeld_coefficient_mJ_per_K2_per_mol_of_atoms": 0.93, "density_g_per_cm3": 9.45, "volume_Å3_per_atom": 16.32, "magnetic_order": "none", "dimensions_of_bonding": 3, "is_polar": false, "nearest_neighbours_Å": {"Ru–Zn": 2.68, "Zr–Ru": 2.75}, "neighbours": {"Zr1": "8 Ru at 2.80 Å and 6 Zr (4 at 3.24 and 2 at 3.32 Å)", "Zr2": "8 Ru (4 at 2.75 and 4 at 2.86 Å), 1 Zn at 2.91 Å and 5 Zr (4 at 3.24 and 1 at 3.32 Å)", "Ru1": "8 Zr (4 at 2.80 and 4 at 2.86 Å) and 6 Ru (1 at 3.22, 1 at 3.23 and 4 at 3.24 Å)", "Ru2": "4 Zn at 2.68 Å, 4 Zr at 2.75 Å and 6 Ru (1 at 2.79, 1 at 3.23 and 4 at 3.24 Å)", "Zn": "8 Ru at 2.68 Å and 2 Zr at 2.91 Å"}, "shortest_distances_of_other_pairs_Å": {"Zn–Zn": 3.24}, "lowest_mixture_of_other_formulas": [{"formula": "Zr5Ru6Zn", "space_group": "Immm", "share_of_atoms": 0.9, "formation_energy_eV_per_atom": -0.63, "structure_is_by_analogy": true}, {"formula": "RuZn3", "space_group": "I4/mmm", "share_of_atoms": 0.067, "formation_energy_eV_per_atom": -0.175, "structure_is_from": "the Materials Project"}, {"formula": "Ru", "share_of_atoms": 0.033}], "energy_above_that_mixture_meV_per_atom": 22}, "notes_on_the_results": {"notes": ["Another structure of this formula, one built by analogy with a form of Zr₃Ru₄In, in space group R-3m, lies 20 meV per atom below the crystal. That structure has a formation energy of −0.577 eV per atom and 16.3 Å³ per atom, and is listed with 8 atoms in its primitive cell. On its own mesh of k-points, that structure's gap is zero in r²SCAN.", "No lower state came from starting with parallel or opposed spins."]}, "run_times": {"relaxation_and_ground_state": ["The learned potential PET-MAD, first guess at the structure, which DFT may not use (8 atoms): 11 s on 4 vCPUs (AMD EPYC).", "r²SCAN single point, 10 runs: from 8 s (8 atoms, 256 k-points, light settings) to 25 s (16 atoms, 128 k-points, spin-polarised, light settings) on 4 vCPUs, summing to 2.9 min.", "r²SCAN single point (16 atoms, 128 k-points, spin-polarised, light settings): 10 s on 16 vCPUs (AMD EPYC).", "r²SCAN relaxation (8 atoms, 288 k-points, 5 steps): 10 s on 4 vCPUs (AMD EPYC).", "r²SCAN relaxation (8 atoms, 676 k-points, 4 steps): 9 s on 16 vCPUs (AMD EPYC).", "r²SCAN single point with band energies (8 atoms, 324 k-points, bands at 164 k-points): 9 s on 4 vCPUs (AMD EPYC).", "Together these used 19 vCPU-minutes."]}}